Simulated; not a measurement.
{"formula": "AmS2", "space_group": "P2_1/c", "property": "plasma frequency and Fermi velocity", "method": {"name": "r²SCAN", "program": "The DFT code and BoltzTraP2 26.3.1", "known_error": "In our tests on 28 metals, its plasma frequencies missed the measured ones by 13% in the median and were mostly too high, most of all in the magnets Fe and FeSn, at 1.7 and 2.6 times the measured."}, "notes": ["BoltzTraP2 interpolated the bands from 4571 irreducible k-points. The sums over the Fermi surface are at 300 K, without spin–orbit coupling. The plasma frequency is Drude's, unscreened. All electrons are taken to have one mean free path λ, which isn't calculated. Correlations that make electrons heavier are left out.", "In reality an actinide's 5f bands are much changed by spin–orbit coupling and by correlation, which are left out, so these figures are only a rough guide wherever those bands reach the Fermi level.", "These are the figures of the magnetic order that is given, and can change much with that order.", "The remaining notes are on the crystal's structure and ground state.", "Nearly all the compounds of Am from which the hull is built are copies of like elements' compounds, so a missing competing phase is likelier than usual.", "A partly filled 5f shell has several states in r²SCAN, and a calculation can end in one that is up to 0.1 eV per atom above the lowest, with another gap and another ranking of the magnetic orders. In our tests against measurement, r²SCAN bound trivalent americium too weakly, by about 0.8 eV for each Am atom, and tetravalent by 0.4. So it can make americium divalent where it really isn't.", "The ground state's moments on americium are the spins alone, without the orbital moments that spin–orbit coupling brings. In trivalent americium, the usual kind, the orbital moment cancels the spin, so americium may really have no moment.", "r²SCAN puts the filled 5f levels of americium too high and the empty ones too low, which can close a gap, and then makes its magnetic order unreliable.", "r²SCAN can give a metal moments that are too large, or that the real one lacks, and can choose the wrong order."], "structure": {"cell": {"a": 8.027, "b": 3.998, "c": 7.966, "beta": 90.23}, "sites": [["Am", "4e", 0.2171, 0.2208, 0.3658], ["S", "4e", 0.1372, 0.7342, 0.123], ["S", "4e", 0.4973, 0.6577, 0.394]], "relaxed_in": "r²SCAN", "starting_structure": "a guess, made by putting other elements into another crystal's structure, with its cell estimated from like compounds, by learned potentials and a fit to DFT's volumes"}, "values": {"plasma_frequency_eV": 1.12, "rms_fermi_velocity_1e5_m_per_s": 1.09, "resistivity_times_mean_free_path_1e-16_ohm_m2": 48.2, "lowest_plasma_frequency_eV": 0.92, "highest_plasma_frequency_eV": 1.22, "resistivity_times_mean_free_path_along_best_axis_1e-16_ohm_m2": 42.5, "resistivity_times_mean_free_path_along_worst_axis_1e-16_ohm_m2": 61.4, "spin_polarisation_of_current_percent": 97}, "ground_state": {"method": "r²SCAN", "program": "dft", "energy_above_hull_meV_per_atom": 2, "magnetic_order": "ferromagnetic"}, "notes_on_the_results": {"notes": ["The plasma frequency is 1.22 eV along b, 1.20 at 22° from [10−1] and 0.92 at 22° from [101], with a root mean square of 1.12.", "The resistivity times λ is 42.5 × 10⁻¹⁶ Ω m² at 11° from [10−1], 44.5 along b and 61.4 at 11° from [101], with a harmonic mean of 48.2.", "The mean plasma frequency is 1.11 eV for the majority spin and 0.14 eV for the minority spin, which add in squares. In these sums the two spins have 0.86 and 0.01 states per eV and atom, with root-mean-square velocities of 1.08 and 1.70 × 10⁵ m/s. With one relaxation time, the current's spin polarisation is 97%, in favour of the majority spin."]}, "run_times": {"this_property": ["r²SCAN single point with band energies, 23 runs (12 atoms, 336 k-points, spin-polarised): from 51 s (bands at 320 k-points) to 3.2 min (bands at 281 k-points) on 16 vCPUs, summing to 43 min.", "BoltzTraP2, band interpolation and Boltzmann transport, 4 runs (12 atoms, 17 bands): from 5 s (82 irreducible k-points) to 14 s (1,644 irreducible k-points) on 4 vCPUs (Intel Xeon), summing to 30 s.", "BoltzTraP2, band interpolation and Boltzmann transport (12 atoms, 17 bands, 4,571 irreducible k-points): 59 s on 32 vCPUs (AMD EPYC).", "Together these used 12 vCPU-hours."]}}